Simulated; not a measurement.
{"formula": "C14H10Br3N5O4", "space_group": "P-1", "property": "electric field gradients and quadrupole couplings", "method": {"name": "r²SCAN+rVV10", "program": "dft", "known_error": "In our tests on 74 crystals, 83 quadrupole couplings of various elements lay typically 10% from the measured ones, and within 25% four times in five, though small ones can be far off."}, "notes": ["The gradients are for atoms at rest. Vzz is the tensor's principal value of largest size. A coupling is the size of eQVzz/h, for the isotope's tabulated quadrupole moment Q (Stone, IAEA, INDC(NDS)-0833, 2021). A site's number counts its element's sites in the structure's order.", "Our tests had no ²H, and no ¹⁴N in a molecule. Where water or a CH₃, NH₃ or NH₄ group turns, a measured coupling is an average, and can be far smaller.", "The remaining notes are on the crystal's structure and ground state.", "In a crystal of molecules, the gap in r²SCAN+rVV10 was typically 35 to 45% narrower than by G₀W₀ in our tests."], "caution": "Some of these results are doubtful; see the notes after them.", "structure": {"cell": {"a": 8.903, "b": 9.135, "c": 11.31, "alpha": 89.59, "beta": 109.56, "gamma": 94.25}, "sites": [["C", "2i", 0.0084, 0.3082, 0.2805], ["C", "2i", 0.0492, 0.703, 0.9798], ["C", "2i", 0.0688, 0.2177, 0.1053], ["C", "2i", 0.096, 0.219, 0.2334], ["C", "2i", 0.1086, 0.6091, 0.7981], ["C", "2i", 0.1388, 0.6208, 0.9264], ["C", "2i", 0.1957, 0.5033, 0.7469], ["C", "2i", 0.2158, 0.1228, 0.3188], ["C", "2i", 0.225, 0.0116, 0.7242], ["C", "2i", 0.278, 0.6381, 0.3931], ["C", "2i", 0.3158, 0.9096, 0.6992], ["C", "2i", 0.3728, 0.5361, 0.3741], ["C", "2i", 0.4206, 0.1294, 0.6754], ["C", "2i", 0.4767, 0.7555, 0.3492], ["H", "2i", -0.0101, 0.7361, 0.1358], ["H", "2i", 0.1375, 0.6239, 0.1538], ["H", "2i", 0.1162, 1.0004, 0.7467], ["H", "2i", 0.1688, 0.6256, 0.4147], ["H", "2i", 0.2427, 0.2465, 0.7194], ["H", "2i", 0.284, 0.8719, 0.3692], ["H", "2i", 0.3074, 0.791, 0.7012], ["H", "2i", 0.3637, 0.4174, 0.3764], ["H", "2i", 0.4151, 0.4423, 0.6755], ["H", "2i", 0.4768, 0.0687, 0.3553], ["O", "2i", 0.1388, 0.3717, 0.7355], ["O", "2i", 0.1646, 0.9934, 0.3287], ["O", "2i", 0.315, 0.5531, 0.7202], ["O", "2i", 0.3562, 0.1782, 0.3706], ["N", "2i", 0.0791, 0.708, 0.1058], ["N", "2i", 0.2928, 0.1468, 0.7097], ["N", "2i", 0.3444, 0.7734, 0.3772], ["N", "2i", 0.4356, 0.9851, 0.6687], ["N", "2i", 0.4962, 0.6115, 0.348], ["Br", "2i", 0.0522, 0.3167, 0.4568], ["Br", "2i", 0.1984, 0.107, 0.0416], ["Br", "2i", 0.309, 0.52, 0.0355]], "relaxed_in": "r²SCAN+rVV10", "starting_structure": "a measured one from the Crystallography Open Database"}, "values": {"sites": {"C1": {"Vzz_1e21_V_per_m2": 3.04, "asymmetry": 0.43}, "C2": {"Vzz_1e21_V_per_m2": 1.86, "asymmetry": 0.79}, "C3": {"Vzz_1e21_V_per_m2": 3.3, "asymmetry": 0.35}, "C4": {"Vzz_1e21_V_per_m2": 1.91, "asymmetry": 0.13}, "C5": {"Vzz_1e21_V_per_m2": 1.85, "asymmetry": 0.08}, "C6": {"Vzz_1e21_V_per_m2": 3.27, "asymmetry": 0.35}, "C7": {"Vzz_1e21_V_per_m2": 3.59, "asymmetry": 0.13}, "C8": {"Vzz_1e21_V_per_m2": 3.62, "asymmetry": 0.11}, "C9": {"Vzz_1e21_V_per_m2": -2.81, "asymmetry": 0.11}, "C10": {"Vzz_1e21_V_per_m2": -2.66, "asymmetry": 0.16}, "C11": {"Vzz_1e21_V_per_m2": -2.92, "asymmetry": 0.06}, "C12": {"Vzz_1e21_V_per_m2": -2.88, "asymmetry": 0.08}, "C13": {"Vzz_1e21_V_per_m2": 0.81, "asymmetry": 0.57}, "C14": {"Vzz_1e21_V_per_m2": 0.71, "asymmetry": 0.95}, "H1": {"Vzz_1e21_V_per_m2": 3.59, "asymmetry": 0.17, "isotope": "2H", "quadrupole_coupling_size_MHz": 0.248, "highest_NQR_line_MHz": 0.196}, "H2": {"Vzz_1e21_V_per_m2": 3.66, "asymmetry": 0.17, "isotope": "2H", "quadrupole_coupling_size_MHz": 0.253, "highest_NQR_line_MHz": 0.2}, "H3": {"Vzz_1e21_V_per_m2": 2.81, "asymmetry": 0.1, "isotope": "2H", "quadrupole_coupling_size_MHz": 0.194, "highest_NQR_line_MHz": 0.151}, "H4": {"Vzz_1e21_V_per_m2": 2.9, "asymmetry": 0.1, "isotope": "2H", "quadrupole_coupling_size_MHz": 0.2, "highest_NQR_line_MHz": 0.155}, "H5": {"Vzz_1e21_V_per_m2": 1.75, "asymmetry": 0.23, "isotope": "2H", "quadrupole_coupling_size_MHz": 0.121, "highest_NQR_line_MHz": 0.097}, "H6": {"Vzz_1e21_V_per_m2": 1.66, "asymmetry": 0.27, "isotope": "2H", "quadrupole_coupling_size_MHz": 0.115, "highest_NQR_line_MHz": 0.094}, "H7": {"Vzz_1e21_V_per_m2": 2.68, "asymmetry": 0.1, "isotope": "2H", "quadrupole_coupling_size_MHz": 0.185, "highest_NQR_line_MHz": 0.144}, "H8": {"Vzz_1e21_V_per_m2": 2.66, "asymmetry": 0.09, "isotope": "2H", "quadrupole_coupling_size_MHz": 0.184, "highest_NQR_line_MHz": 0.142}, "H9": {"Vzz_1e21_V_per_m2": 1.76, "asymmetry": 0.23, "isotope": "2H", "quadrupole_coupling_size_MHz": 0.121, "highest_NQR_line_MHz": 0.098}, "H10": {"Vzz_1e21_V_per_m2": 1.89, "asymmetry": 0.2, "isotope": "2H", "quadrupole_coupling_size_MHz": 0.131, "highest_NQR_line_MHz": 0.105}, "O1": {"Vzz_1e21_V_per_m2": -11.6, "asymmetry": 0.66, "isotope": "17O", "quadrupole_coupling_size_MHz": 7.21, "highest_NQR_line_MHz": 2.02}, "O2": {"Vzz_1e21_V_per_m2": -11.8, "asymmetry": 0.55, "isotope": "17O", "quadrupole_coupling_size_MHz": 7.31, "highest_NQR_line_MHz": 2.08}, "O3": {"Vzz_1e21_V_per_m2": -11.7, "asymmetry": 0.57, "isotope": "17O", "quadrupole_coupling_size_MHz": 7.26, "highest_NQR_line_MHz": 2.06}, "O4": {"Vzz_1e21_V_per_m2": -12.1, "asymmetry": 0.57, "isotope": "17O", "quadrupole_coupling_size_MHz": 7.51, "highest_NQR_line_MHz": 2.13}, "N1": {"Vzz_1e21_V_per_m2": -8.53, "asymmetry": 0.3, "isotope": "14N", "quadrupole_coupling_size_MHz": 4.22, "highest_NQR_line_MHz": 3.48}, "N2": {"Vzz_1e21_V_per_m2": 3.64, "asymmetry": 0.46, "isotope": "14N", "quadrupole_coupling_size_MHz": 1.8, "highest_NQR_line_MHz": 1.55}, "N3": {"Vzz_1e21_V_per_m2": 3.78, "asymmetry": 0.49, "isotope": "14N", "quadrupole_coupling_size_MHz": 1.87, "highest_NQR_line_MHz": 1.63}, "N4": {"Vzz_1e21_V_per_m2": 3.6, "asymmetry": 0.52, "isotope": "14N", "quadrupole_coupling_size_MHz": 1.78, "highest_NQR_line_MHz": 1.57}, "N5": {"Vzz_1e21_V_per_m2": 3.71, "asymmetry": 0.54, "isotope": "14N", "quadrupole_coupling_size_MHz": 1.83, "highest_NQR_line_MHz": 1.62}, "Br1": {"Vzz_1e21_V_per_m2": 76.3, "asymmetry": 0.07, "Vzz_axis": "towards a neighbouring C", "isotope": "79Br", "quadrupole_coupling_size_MHz": 570, "highest_NQR_line_MHz": 285}, "Br2": {"Vzz_1e21_V_per_m2": 76.4, "asymmetry": 0.04, "Vzz_axis": "towards a neighbouring C", "isotope": "79Br", "quadrupole_coupling_size_MHz": 570, "highest_NQR_line_MHz": 285}, "Br3": {"Vzz_1e21_V_per_m2": 75.8, "asymmetry": 0.08, "Vzz_axis": "towards a neighbouring C", "isotope": "79Br", "quadrupole_coupling_size_MHz": 566, "highest_NQR_line_MHz": 283}}}, "ground_state": {"method": "r²SCAN+rVV10", "program": "dft", "energy_above_hull_meV_per_atom": 245, "magnetic_order": "none"}, "notes_on_the_results": {"notes": ["By Löwdin's projections, Br1's p orbital along the axis of Vzz holds 1.19 electrons, and the two across it 1.94 each on average; Br2's p orbital along the axis of Vzz holds 1.20 electrons, and the two across it 1.94 each on average; Br3's p orbital along the axis of Vzz holds 1.19 electrons, and the two across it 1.94 each on average. These counts move charge from anions to cations, so they compare only between sites with like neighbours, and to about 0.03 electron. In our tests such counts followed large changes of a gradient, but not always those of about 10%.", "Where the asymmetry is near 1, Vzz's sign and axis say little.", "The remaining notes are on the crystal's structure and ground state.", "Its volume ends 5% smaller than in the measured structure from which it began. The calculation leaves out thermal and zero-point expansion."]}, "run_times": {"this_property": ["r²SCAN+rVV10 single point with electric field gradients (72 atoms, 48 k-points): 57 s on 16 vCPUs (Intel Xeon).", "r²SCAN+rVV10 single point (72 atoms, 48 k-points): 96 s on 16 vCPUs (Intel Xeon).", "Together these used 41 vCPU-minutes."]}}